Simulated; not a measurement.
{"formula": "Cs4LiNp3O12", "space_group": "I4/mmm", "property": "orbital make-up of the electronic states", "method": {"name": "r²SCAN+U (U = 1 eV on Np), with Löwdin's projections of the states", "program": "dft", "known_error": "We haven't tested it with a U on an f shell, and without a U another choice of orbitals often changes a share by 10 to 60% of itself, and typically moves a centre by 0.1 eV, or by 0.3 for an early metal's d and 0.7 for a metal's p."}, "notes": ["The DFT code projects the states on free atoms' orbitals, made orthogonal by Löwdin's method, and our own script averages over energy, so counts and shares are approximate.", "A shell's centre is the mean energy of the middle 80% of its filled states, over all its element's atoms, and its marks are the means around their 10% and 90% points. Its count includes its share of the bonds, so a formally empty shell has one too.", "What a shell has below the lowest energy that is counted, as in the 2s bands of N, O and F, is left out, so its count can be short.", "Energies are from the valence-band top, and states are counted down to −12 eV, or −17 for Cs 5p. A shell may have gaps between its marks, so its centre is a mean and needn't be a level. Weight in a distant band can pull a mark far out, and the centre too.", "The U lowers the filled states of the shell that it acts on and raises the empty ones, so these figures depend on its size.", "In reality the 5f states of Np are much changed by spin–orbit coupling and by correlation, which are left out, so their figures are only a rough guide.", "The shares of the highest filled and the lowest empty state are means over any states that are degenerate with them. Those within 0.3 eV can differ, since a flatter band nearby can outweigh that state.", "The rest of the states lies in shells that aren't named, such as most elements' outer s, or in no orbital, as between the atoms. Most metals' empty p shells aren't projected on, so their neighbours' counts and shares take in part of that weight.", "The empty d shell of Cs isn't projected on, so the other atoms' shares take in part of that weight.", "The d shell of Np is wide enough to take in part of the neighbours' states, so its weight in the filled states can be too high.", "These states are calculated without spin–orbit coupling, which would split Cs 5p.", "The remaining notes are on the crystal's structure and ground state.", "The ground state's moments on neptunium are the spins alone, without the orbital moments that spin–orbit coupling brings. The real moments on neptunium, and their order, may be quite different, or they may vanish.", "With spin–orbit coupling a gap in r²SCAN+U is usually too narrow, so it needn't be nearer the real one than the gap without.", "r²SCAN+U can choose the wrong magnetic order, or give one to a crystal that really has none.", "With a U, an order of the f orbitals can distort a crystal far more than it really does."], "caution": "The crystal's structure or ground state is in some doubt; see the notes after the results.", "values": {"filled_shells": {"Cs 5p": {"electrons_per_atom": 5.9, "centre_eV": -6.09, "lower_mark_eV": -6.5, "upper_mark_eV": -3.9}, "Np 6d": {"electrons_per_atom": 1.7, "centre_eV": -3.19, "lower_mark_eV": -6.1, "upper_mark_eV": -1.6}, "Np 5f": {"electrons_per_atom": 3.6, "centre_eV": -1.61, "lower_mark_eV": -2.8, "upper_mark_eV": -0.3}, "O 2p": {"electrons_per_atom": 4.6, "centre_eV": -1.98, "lower_mark_eV": -3.7, "upper_mark_eV": -0.4}}, "shares_within_0.3_eV_of_the_valence_band_top_percent": {"O 2p": 63, "Np 5f": 31, "the rest": 6}, "shares_within_0.3_eV_of_the_conduction_band_bottom_percent": {"Np 5f": 99, "the rest": 1}, "shares_of_the_highest_filled_state_percent": {"O 2p": 83, "Np 5f": 5, "the rest": 12}, "shares_of_the_lowest_empty_state_percent": {"Np 5f": 100}}, "structure": {"cell": {"a": 8.831, "c": 8.781}, "sites": [["Cs", "8f", 0.25, 0.25, 0.25], ["Li", "2a", 0, 0, 0], ["Np", "2b", 0, 0, 0.5], ["Np", "4c", 0, 0.5, 0], ["O", "4d", 0, 0.5, 0.25], ["O", "4e", 0, 0, 0.287], ["O", "8i", 0.2895, 0, 0], ["O", "8j", 0.2591, 0.5, 0]], "relaxed_in": "r²SCAN+U (U = 1 eV on Np)", "starting_structure": "a calculated one from the Alexandria database"}, "ground_state": {"method": "r²SCAN+U", "program": "dft", "energy_above_hull_meV_per_atom": 53, "magnetic_order": "antiferromagnetic"}, "notes_on_the_results": {"notes": ["The highest energy at which Cs 5p holds most of the states is −5.71 eV, and the next band begins 1.75 eV above that.", "The remaining notes are on the crystal's structure and ground state.", "The crystal's relaxation began in space group Im-3m with 20 atoms in the primitive cell, and didn't keep that symmetry.", "The electrons with a U may settle in several states, and this is the lowest that a search found in this cell."]}, "run_times": {"this_property": ["r²SCAN+U single point with density of states (20 atoms, 4×4×4 k-mesh, 9×9×9 k-mesh for the density of states, spin-polarised): 1.9 min on 16 vCPUs (Intel Xeon)."]}}